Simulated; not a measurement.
{"formula": "LiPd7", "space_group": "Fm-3m", "property": "optical response and colour of a metal", "method": {"name": "r²SCAN", "program": "dft", "known_error": "In our tests on 21 metals, its reflectance near 633 nm missed the measured one by 4 percentage points in the median, but by 19 to 28 in copper, TiN and AuAl₂, and in an earlier test by 38 in VN."}, "notes": ["The spectrum is that of independent particles, without local fields or spin–orbit coupling. The free electrons' damping isn't calculated, but taken as 0.1 eV. The transitions between bands are smeared by 0.1 eV, and their lifetimes, which would smooth peaks and dips, are left out.", "A reflectance is a flat surface's at normal incidence, and the colour is that of its mirror reflection in daylight. They and ε are means over polarisations. The film is free-standing and has that mean ε, and the sunlight is AM1.5G. The sphere is far smaller than the wavelength, and a value for a range is a mean over photon energy.", "These are the figures of the magnetic order that is given, and can change much with that order. The plasma energy and colour can be far off if the moments are false.", "The lowest plasmon is taken as the first energy at which ε₁ rises through zero with an ε₂ under 2, or under 5 if that zero is sharp. The strongest peak of energy loss can lie far higher."], "caution": "The crystal's structure or ground state is in some doubt; see the notes after the results.", "structure": {"cell": {"a": 7.756}, "sites": [["Li", "4a", 0, 0, 0], ["Pd", "4b", 0.5, 0.5, 0.5], ["Pd", "24d", 0, 0.25, 0.25]], "relaxed_in": "r²SCAN", "starting_structure": "a calculated one from the Materials Project"}, "values": {"unscreened_plasma_energy_of_free_electrons_eV": 5.74, "lowest_plasmon_eV": 7.83, "interband_onset_eV": null, "reflectance_percent": {"450 nm": 66, "550 nm": 66, "633 nm": 73, "650 nm": 74}, "permittivity_at_633_nm": {"ε1": -15, "ε2": 15}, "interband_ε2": {"0.5 eV": 105, "0.75 eV": 58, "1 eV": 42, "1.25 eV": 34, "1.5 eV": 26, "2 eV": 14, "3 eV": 9.3, "5 eV": 4.6}, "plasmonic_quality_−ε1/ε2_at_633_nm": 1.1, "colour_CIELAB": {"L*": 86, "a*": 4, "b*": 2, "C*": 5}, "sunlight_absorbed_by_an_opaque_piece_percent": 25, "daylight_through_a_10_nm_film_percent": 27, "absorption_of_a_small_sphere_in_water_um2_per_um3": {"400 to 700 nm": 17, "700 to 1350 nm": 2.7}, "mean_interband_ε2_from_800_to_2500_nm": 48}, "ground_state": {"method": "r²SCAN", "program": "dft", "energy_above_hull_meV_per_atom": 0, "magnetic_order": "ferromagnetic", "kind_of_order_is_decided_in_this_method": false}, "notes_on_the_results": {"notes": ["With the transitions between bands, the lowest plasmon lies at 7.83 eV, where the mean ε₁ rises through zero and ε₂, with the free electrons' part, is 1.6.", "The mean ε₂ of the transitions between bands is already over 1 at 0.3 eV, the lowest energy that is looked at, so no onset is given. A clear window, in which it stays under 1 just above the plasmon, is looked for only where the plasmon lies under 5 eV.", "The absorption of a small sphere of it in water has no strong, clear peak between 0.5 and 5 eV, but rises to 113 μm² per μm³ by 5 eV. The sphere's plasmon needs ε₁ near −3.5 and a small ε₂.", "The remaining notes are on the crystal's structure and ground state.", "The magnetic order is undecided, since the lowest states are too close to rank with confidence. DFT often gives a metal weak moments that the real one lacks, so this one's may not be real."]}, "run_times": {"this_property": ["r²SCAN single point with independent-particle optics (8 atoms, 9×9×9 k-mesh, 72 empty bands, spin-polarised): 21 min on 4 vCPUs (AMD EPYC)."]}}